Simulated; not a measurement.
{"formula": "ScPO4", "space_group": "I4_1/amd", "property": "the electronic and static permittivities, Born charges and optical vibrations at Γ", "method": {"name": "the dielectric response, starting from the crystal as relaxed in B3LYP", "program": "our DFT code", "run_in": "B3LYP", "as_run": ["Our DFT code calculated the response to a field and the vibrations at Γ by perturbation theory in B3LYP, for the relaxed crystal."], "by_quantity": ["birefringence: B3LYP, of the electrons alone, at long wavelengths; in size", "refractive index: B3LYP, of the electrons alone, at long wavelengths"], "in_general": "Perturbation theory gives the electronic permittivity and, except in most magnets, the Born charges. Where it can't take the ground state's functional, another stands in. Harmonic vibrations give the ions' part. Against measurements, r²SCAN's electronic permittivity was typically 5% off (HSE06's 2%), at worst 31% high or 66% low, and the top frequency 3%. Across 120 crystals, r²SCAN's static permittivity was typically 4% off below 20, and 21% above. Our DFT code gives the electrons' response and force constants. A repeat uses VASP. Our own scripts take slopes where runs give only forces or Berry phases, impose symmetry and sum rules, find the modes, and apply Gonze and Lee's formulas."}, "notes": ["Our DFT code calculated the response to a field and the vibrations at Γ by perturbation theory in B3LYP, for the relaxed crystal."], "structure": {"origin_choice": 2, "cell": {"a": 6.643, "c": 5.82}, "sites": [["Sc", "4a", 0, 0.75, 0.125], ["P", "4b", 0, 0.25, 0.375], ["O", "16h", 0, 0.0713, 0.2067]], "relaxed_in": "B3LYP", "starting_structure": "a measured one from the Crystallography Open Database"}, "values": {"electronic_permittivity": 3.34, "static_permittivity": 11.4, "refractive_index": 1.829, "birefringence": 0.127, "lowest_optical_vibration_at_Γ_in_cm⁻¹": 140, "highest_vibration_at_Γ_without_the_longitudinal_shift_in_cm⁻¹": 1069, "highest_vibration_at_Γ_with_the_longitudinal_shift_in_cm⁻¹": 1196}, "notes_on_the_results": {"notes": ["Electronic permittivity ε∞, with the ions held: 3.19 in the plane of a and b and 3.66 along c, with a mean of 3.34. Well below the gap and above the vibrations, the mean gives a refractive index of 1.829, and the birefringence is 0.127, with the higher index for a field along c.", "Born charges in e, as means over directions: Sc +3.96, P +3.87 (principal values +3.47, +3.47 and +4.68), O −1.96 (principal values −2.93, −1.87 and −1.07).", "Static permittivity, with the ions free and the cell held: 10.6 in the plane of a and b and 13.1 along c, with a mean of 11.4. Of the 8.08 that the ions add to the mean, 4.13 comes from the vibration at 254 cm⁻¹ (kinetic energy 67% Sc and 25% O) and 2.79 from that at 313 cm⁻¹ (60% Sc and 39% O). The polar vibrations' mean frequency, weighted by what each adds and taken over inverse squares, is 292 cm⁻¹.", "Optical vibrations at Γ, without the longitudinal shift, run from 140 to 1069 cm⁻¹, and number 33. The lowest one's kinetic energy is 100% O, and the highest one's 62% O and 38% P. With the field that a long polar wave brings, the highest frequency in any direction is 1196 cm⁻¹, and that vibration's kinetic energy is 53% O and 47% P."]}, "run_times": {"this_calculation": ["Our DFT code, B3LYP DFPT Γ-point phonons with their ground state (12 atoms, 4×4×4 k-mesh): 5.4 min on 16 vCPUs (Intel Xeon).", "Our DFT code, B3LYP single point (12 atoms, 3×3×3 k-mesh): 9 s on 16 vCPUs (Intel Xeon).", "Our DFT code, B3LYP DFPT permittivity and Born charges with their ground state (12 atoms, 3×3×3 k-mesh): 1.8 min on 16 vCPUs (Intel Xeon).", "Together these used 2.0 vCPU-hours."]}}